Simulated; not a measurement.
{"material": "A free film of polar orthorhombic (Pca2₁) HfO2 with (001) faces, 6 layers of cations thick, at its crystal's own lattice, with 3 × (H2O taken up) on each face of the cell", "series": ["A free film of polar orthorhombic (Pca2₁) HfO2 with (001) faces, 6 layers of cations thick, at its crystal's own lattice, with both faces ended alike. What changes is the ending.", "A free film of HfO2 with faces that come from the fluorite cube's {100}, 6 layers of cations thick, at its crystal's own lattice, with 3 × (H2O taken up) on each face of the cell. What changes is the phase and its face.", "A free film of polar orthorhombic (Pca2₁) HfO2 with (001) faces, 6 layers of cations thick, at its crystal's own lattice, with n × (H2O taken up) on each face of the cell. What changes is the number n.", "A free film of a compound in the phase polar orthorhombic (Pca2₁) with (001) faces, 6 layers of cations thick, at its crystal's own lattice, with 3 × (H2O taken up) on each face of the cell. What changes is the compound.", "A free film of polar orthorhombic (Pca2₁) HfO2 with (001) faces, 6 layers of cations thick, at its crystal's own lattice, with 3 × (H2O taken up) on each face of the cell. What changes is what cancels the polarisation's bound charge."], "method": "Plane-wave PAW DFT in VASP 6.6.1, with static nuclei and a 600 eV cutoff, on a neutral periodic film of Hf12O30H12 with 14 Å of vacuum and a dipole correction. It was cut from the crystal's r²SCAN+rVV10 structure (indexed on a cell of 5.225, 5.015 and 5.038 Å at 90.0°, 90.0° and 90.0°), with a face of 5.015 × 5.225 Å at 90.0°. Energies are on a 2×2 k-mesh that is shifted off Γ. Levels are on a 2×2 one with Γ, which can miss a band's edge, and so are HSE06's energies, as differences from r²SCAN+rVV10's. One-shot HSE06 is HSE06's energy and levels on r²SCAN+rVV10's orbitals, without self-consistency. There is no vibrational energy, substrate or electrode. The learned potential PET-MAD, with an electrostatic term of ours, relaxed 1266 arrangements of a face on 1 cut of the crystal, with the inside held, and then 78 whole films. It also relaxed 2 starts made from the forms that like films take at another thickness or strain, in a smaller cell or in a like compound. This film comes from such a start. With steps from PET-MAD, r²SCAN+rVV10 relaxed 8 structures, and this is the lowest. The others ended +0.37, +0.45, +0.57, +0.58, +0.59, +0.59 and +0.60 eV from it. One that only DFT keeps may have little or no barrier against leaving its phase. No larger cell was searched, and no other phase unless this film or a like one fell into it. Every atom was free, with no symmetry. The other functionals' values are single points on that structure and on its crystal's. By our own marks, a film keeps its phase if at most a twentieth of its middle layers' bonds break, as few are new, and as vectors they lie within 0.35 Å of the crystal's on average. A bond that moves by over 1.2 Å counts as broken.", "known_errors": ["r²SCAN+rVV10's adsorption energies of water, with no vibrations, against 10 heats measured on oxides' powders: 39% off on average (our mark is 25%), and 10 are too large in size; the changes between them are 59% off (mark 50%), and 26 of 33 go the right way. This missed our marks.", "r²SCAN+rVV10's adsorption energies of water and ammonia, with no vibrations, against 6 from thermal desorption off single faces of TiO2 and MgO: 24% off on average (our mark is 25%), and 5 are too large in size; the changes between them are 40% off (mark 50%), and 6 of 6 go the right way. This met our marks.", "r²SCAN+rVV10's surface energies with water, against 7 measured on powders: 62% off on average (our mark is 25%), and 0 are too large in size; the changes between them are 92% off (mark 50%), and 13 of 17 go the right way. This missed our marks.", "The crystals' ionisation energies in HSE06, one-shot or self-consistent, against 9 from photoemission on oxides and GaN: 7% off on average (our mark is 10%), and 3 are too large in size; the changes between them are 71% off (mark 50%), and 24 of 27 go the right way. This missed our marks.", "A search with twice the effort, from another seed, found a lower form, by over 0.02 J/m², in 3 of 34 films with an ending or moved ions that keep their phase. The largest gain was 0.09 J/m², or 8% of their mean surface energy.", "The records give the forms so found, but a film with no such start may have missed as much.", "With hydrogen on the faces, the levels depend on which of several nearly tied arrangements is lowest. In 33 of our first 94 watered films with several forms, those within 0.1 eV of each other differed by over 0.5 eV in the vacuum's step, and by up to 1.9 eV, or 30% of an ionisation energy.", "In PBEsol, Quantum ESPRESSO's energies for each area differ from VASP's by 1.1% on average, in 82 of our bare films.", "On average over the 348 of our bare HfO2 films that had both, one-shot HSE06 differs from self-consistent HSE06 by 0.3% in the energy for each area, +0.05 eV (+0.6%) in the ionisation energy and +0.13 eV (+2.5%) in the gap.", "Another code, our DFT code, with its own PAW files, puts the polar, antipolar and tetragonal crystals' r²SCAN+rVV10 energies over the monoclinic's within 2.1 meV per cation of VASP's, and within 3.5%."], "doubts": ["Some of these results are doubtful; see the notes after them."], "thickness_at_the_crystal's_density_nm": 1.51, "r²SCAN+rVV10_phase": "Of the 42 bonds that its middle has as cut, it has broken 2, and it has made 4 new. As vectors they lie 0.60 Å from the crystal's. The coordination there is 6.7. So it has left its phase, as it was cut. Of the compound's crystals that we calculated, each turned and strained to fit, the nearest to its middle is monoclinic (P2₁/c), with the atoms a root-mean-square 0.11 Å off, and the next is tetragonal (P4₂/nmc), at 0.38 Å.", "energies": {"about": "The film's energy over that of its crystal and the gases, for the area of its two faces, so it's their mean. The cell takes up 6 H2O, as free molecules at 0 K.", "excess_energy_J_per_m2": {"r²SCAN+rVV10": -0.519, "r²SCAN": -0.54, "PBEsol": -0.608, "LDA": -1.135, "one-shot HSE06": -0.413, "HSE06": -0.426}, "the_compound's_usual_phase": "monoclinic (P2₁/c)", "the_film's_energy_over_that_phase's_crystal_and_the_gases_meV_per_cation": {"r²SCAN+rVV10": -96.6, "r²SCAN": -85.4, "PBEsol": -105.8, "LDA": -260.8, "one-shot HSE06": -40.8, "HSE06": -43.6}, "its_own_crystal's_part_of_that_meV_per_cation": {"r²SCAN+rVV10": 44.8, "r²SCAN": 61.7, "PBEsol": 60.0, "LDA": 48.6, "one-shot HSE06": 71.9, "HSE06": 72.4}, "coverage": "11.45 × (H2O taken up) per nm²", "energy_of_the_change_from_the_bare_film_eV": {"for": "each (H2O taken up)", "r²SCAN+rVV10": -1.313, "r²SCAN": -1.15, "PBEsol": -1.148, "LDA": -1.606, "one-shot HSE06": -0.979, "HSE06": -0.982, "methods_agree_on_the_sign": "yes"}}, "r²SCAN+rVV10_stress": {"about": "The film's stress beyond its crystal's, as the mean of its two faces. It's positive where a face would shrink, and x is along the cell's first axis.", "excess_stress_N_per_m": {"xx": -7.61, "yy": -8.11, "xy": 0.03}}, "r²SCAN+rVV10_polarisation": {"the_crystal's_bound_charge_by_formal_charges": "0.91 e on each face of the cell (56 μC/cm²), positive on the bottom"}, "levels_eV": {"the_top's_vacuum_over_the_bottom's": {"r²SCAN+rVV10": -0.88, "r²SCAN": -0.88, "PBEsol": -0.86, "LDA": -0.88, "HSE06": -0.89}, "about_the_edges": "Against the vacuum beside each face. The film's own edges are its last filled and first empty levels, wherever in the film they lie.", "the_film's_own_edges": {"r²SCAN+rVV10": {"top": {"ionisation_energy": 4.91, "electron_affinity": 0.69}, "bottom": {"ionisation_energy": 5.79, "electron_affinity": 1.57}, "gap": 4.22}, "one-shot HSE06": {"top": {"ionisation_energy": 5.65, "electron_affinity": 0.74}, "bottom": {"ionisation_energy": 6.53, "electron_affinity": 1.62}, "gap": 4.91}, "HSE06": {"top": {"ionisation_energy": 5.62, "electron_affinity": 0.8}, "bottom": {"ionisation_energy": 6.5, "electron_affinity": 1.69}, "gap": 4.82}}}, "r²SCAN+rVV10_structure": {"about": "Coordinations are Hoppe's effective ones, with their weighted bond lengths. An anion's charge is Bader's, with its hydrogens'. A face's anions are those down to 1.2 Å under its outer layer of cations.", "space_group_within_0.05_A": "P1", "its_cut_leaves_two_like_faces": false, "the_crystal": {"coordination": 6.8, "bond_A": 2.131, "bader_charge_e": 2.66, "anions": ["4 O on 3 cations at 2.10 Å, -1.32 e", "4 O on 4 cations at 2.17 Å, -1.34 e"]}, "layers_of_cations_from_the_top": {"coordination": [6.8, 6.7, 6.7, 6.7, 6.7, 6.8], "bond_A": [2.114, 2.111, 2.109, 2.109, 2.11, 2.117], "bader_charge_e": [2.68, 2.65, 2.65, 2.65, 2.65, 2.67]}, "spacings_between_them_A": [2.777, 2.326, 2.811, 2.323, 2.777], "their_changes_from_the_crystal's_percent": [10.2, -7.7, 11.6, -7.8, 10.2], "each_face's_anions_and_any_foreign_ones_inside": {"top": ["2 O on 3 cations at 2.07 Å, -1.29 e", "4 OH on 2 cations at 2.17 Å, -0.69 e", "1 OH2 on 0 cations, -0.02 e"], "bottom": ["2 O on 3 cations at 2.07 Å, -1.29 e", "4 OH on 2 cations at 2.18 Å, -0.69 e", "1 OH2 on 0 cations, -0.01 e"]}, "cell_A": [[5.015, 0.0, 0.0], [0.0, 5.225, 0.0], [0.0, 0.0, 35.2]], "fractional_positions": {"H": "0.3528 0.9795 0.8012; 0.3796 0.0515 0.7585; 0.1049 0.4091 0.7464; 0.9838 0.9557 0.7463; 0.6904 0.6965 0.7163; 0.3060 0.2064 0.7101; 0.1998 0.3033 0.2849; 0.7249 0.6999 0.2774; 0.0019 0.9955 0.2643; 0.4748 0.0846 0.2522; 0.5776 0.4297 0.2330; 0.7330 0.3174 0.1988", "O": "0.2647 0.0700 0.7811; 0.9269 0.9252 0.7204; 0.0721 0.4251 0.7196; 0.5588 0.5655 0.7092; 0.4375 0.0663 0.7092; 0.9586 0.5413 0.6525; 0.0405 0.0422 0.6524; 0.5391 0.2884 0.6379; 0.4588 0.7882 0.6375; 0.9969 0.8211 0.5790; 0.0023 0.3212 0.5789; 0.4971 0.3499 0.5660; 0.5024 0.8499 0.5658; 0.0605 0.9002 0.5080; 0.9391 0.4003 0.5080; 0.5602 0.1023 0.4911; 0.4390 0.6018 0.4911; 0.0027 0.1524 0.4333; 0.9971 0.6528 0.4331; 0.5029 0.6809 0.4202; 0.4975 0.1802 0.4200; 0.9607 0.2131 0.3616; 0.0416 0.7139 0.3608; 0.4602 0.4573 0.3474; 0.5464 0.9569 0.3463; 0.0652 0.4354 0.2902; 0.9397 0.9344 0.2886; 0.4291 0.0754 0.2791; 0.5781 0.5735 0.2785; 0.5698 0.2995 0.2128", "Hf": "0.7794 0.2433 0.6846; 0.2210 0.7417 0.6842; 0.7142 0.5817 0.6056; 0.2851 0.0822 0.6055; 0.2116 0.5891 0.5395; 0.7879 0.0890 0.5395; 0.2884 0.9132 0.4596; 0.7116 0.4128 0.4596; 0.2139 0.4203 0.3938; 0.7870 0.9189 0.3934; 0.7215 0.2618 0.3151; 0.2872 0.7530 0.3143"}}, "notes_on_the_results": {"doubts": ["This film has left the phase that it was cut from, so its values are those of the lowest form that was found, and its energy for each area isn't that phase's surface energy. ", "Some of its molecules are on no cation, and can turn at little cost, so its levels and the vacuum's step are those of just one of many nearly tied arrangements.", "The bare film leaves this phase, so the energy of the change from it includes that, and is only rough. "]}, "run_times": ["a crystal's r²SCAN+rVV10 relaxation in VASP, with steps from PET-MAD, 6 runs (12 atoms): 264 to 519 s each on 8 vCPUs (AMD EPYC).", "a search of the faces with the learned potential PET-MAD, 5 runs (36 to 54 atoms): 380 to 1,038 s each on 16 vCPUs (AMD EPYC, Intel Xeon).", "a film's r²SCAN+rVV10 relaxation in VASP, with steps from PET-MAD, 20 runs (36 to 54 atoms): 500 to 3,420 s each on 16 vCPUs (AMD EPYC, Intel Xeon).", "relaxations with the learned potential PET-MAD, 3 runs (36 to 54 atoms): 57 to 85 s each on 8 vCPUs (AMD EPYC, Intel Xeon).", "a film's single points in VASP, in r²SCAN+rVV10, r²SCAN, PBEsol and the LDA, with Bader's charges by critic2, 2 runs (36 to 54 atoms): 592 to 894 s each on 16 vCPUs (AMD EPYC).", "a film's one-shot HSE06 single point in VASP, after one in r²SCAN+rVV10, 2 runs (36 to 54 atoms): 302 to 468 s each on 16 vCPUs (AMD EPYC).", "a film's HSE06 single point in VASP, after one in r²SCAN+rVV10, 2 runs (36 to 54 atoms): 1,267 to 2,581 s each on 32 vCPUs (AMD EPYC).", "a crystal's single points in VASP, in r²SCAN+rVV10, r²SCAN, PBEsol and the LDA, with Bader's charges by critic2, 2 runs (12 atoms): 144 to 257 s each on 8 vCPUs (AMD EPYC).", "a crystal's one-shot HSE06 single point in VASP, after one in r²SCAN+rVV10, 3 runs (12 atoms): 109 to 135 s each on 8 vCPUs (AMD EPYC).", "a crystal's HSE06 single point in VASP, after one in r²SCAN+rVV10 (12 atoms): 427 s on 16 vCPUs (AMD EPYC).", "a crystal's HSE06 single point in VASP, after one in r²SCAN+rVV10, 2 runs (12 atoms): 583 to 599 s each on 32 vCPUs (AMD EPYC).", "a crystal's r²SCAN+rVV10 relaxation in VASP, with steps from PET-MAD, 3 runs (12 to 24 atoms): 415 to 482 s each on 16 vCPUs (AMD EPYC).", "a crystal's single points in VASP, in r²SCAN+rVV10, r²SCAN, PBEsol and the LDA, with Bader's charges by critic2 (12 atoms): 176 s on 16 vCPUs (AMD EPYC).", "a film's relaxation in VASP, with steps from PET-MAD, with no result: 3,354 s on 16 vCPUs (Intel Xeon).", "a molecule's r²SCAN+rVV10 relaxation in VASP, and its single points in the other functionals (3 atoms): 457 s on 16 vCPUs (AMD EPYC)."]}